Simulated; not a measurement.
{"formula": "Cu2HgSnSe3S", "space_group": "Cm", "property": "point defect", "of": {"defect": "interstitial H"}, "method": {"name": "HSE06 supercell at one k-point, with the atoms held where r²SCAN left them after a search in PBEsol, and corrected for its size", "program": "VASP 6.6.1, with our DFT code for the band gap and the permittivities, and pydefect 0.10.1 for the correction", "known_error": "Hydrogen's levels were 0.09 eV from measured ones on average in eight semiconductors; those tests had no host whose gap r²SCAN closes."}, "notes": ["Charges from +1 to −1 were calculated, in a supercell of 48 atoms whose images lie 10.8 Å apart. There, at one mean-value k-point, away from Γ, VASP relaxed twelve defect structures with PBEsol, and then, with r²SCAN, the best at each charge that the defect held. A relaxation stops, often at its first step in the second functional, once it is predicted to gain under 4 meV more in the first or 8 meV in the second, and that gain is counted. One that runs out of steps may have up to 50 meV left. The size correction (after Kumagai and Oba) uses a static permittivity of 16.1 to 18.6 by axis, from our DFT code's perturbation theory with r²SCAN. That functional gives this crystal next to no gap, so the permittivity is a rough one, from a coarse k-mesh that avoids the points of high symmetry.", "A shallow level's depth isn't the hybrid's own, since the model takes its mass and permittivity from the study in r²SCAN.", "The remaining notes are on the crystal's structure and ground state.", "r²SCAN puts Cu's and Ag's filled d levels too high, so such a compound's gap is typically 0.6 to 1.1 eV too narrow, and can close."], "caution": "Some of these results are doubtful; see the notes after them.", "values": {"host_band_gap_eV": 0.41, "stable_charges": [1, 0], "transition_levels": [{"charges": "+1/0", "above_valence_band_eV": 0.41, "below_conduction_band_eV": 0.0, "kind": "shallow donor"}]}, "structure": {"cell": {"a": 8.185, "b": 8.199, "c": 6.979, "beta": 125.59}, "sites": [["Cu", "4b", 0, 0.2354, 0], ["Hg", "2a", 0.4898, 0, 0.4815], ["Sn", "2a", 0.9987, 0, 0.4839], ["Se", "2a", 0.611, 0, 0.1987], ["Se", "4b", 0.1371, 0.2431, 0.7715], ["S", "2a", 0.0982, 0, 0.2107]], "relaxed_in": "r²SCAN", "starting_structure": "a calculated one from the Open Quantum Materials Database"}, "ground_state": {"method": "r²SCAN", "program": "our DFT code", "energy_above_hull_meV_per_atom": 11, "magnetic_order": "none"}, "notes_on_the_results": {"notes": ["VASP then ran HSE06 on two of the defect's structures and on the perfect cell, with the atoms held. Those are the states that were stable in r²SCAN or might become so, and the hybrid hasn't tested any other charge. The valence-band top is the perfect cell's highest level, moved by r²SCAN's step from its k-point to the true top, and the gap of 0.4 eV is HSE06's by our DFT code. Spin–orbit coupling is left out, and may narrow that gap by up to a few tenths of an eV.", "As the Fermi level rises through the gap, the defect's charge goes from +1 to 0. (+1/0) is shallow: no deeper state of its electron was found, and a hydrogen-like model with a calculated band mass of 0.12 free-electron masses binds it by under 0.01 eV. No negative state was found to be stable in the gap.", "Counting from the valence-band top, the study from r²SCAN's energies, in the same gap, has (+1/0) shallow, under 0.01 eV from the conduction-band bottom by a hydrogen-like model.", "At a charge of +1, it has 1 S at 1.38 Å, and one Cu atom has moved 0.8 Å away from it.", "Only its likeliest places were calculated, so a lower one may have been missed. With so narrow a gap in r²SCAN the bands are far from parabolic, so the band mass is rough, and so is a shallow level's depth. Only the nearest neighbours are listed, so longer bonds may be left out.", "In r²SCAN the crystal's bands meet or nearly do, so its step to the valence-band top is rough."]}, "run_times": {"this_property": ["Our DFT code, r²SCAN single point (8 atoms, 60 k-points): 9 s on 4 vCPUs (Intel Xeon 6975P-C).", "Our DFT code, HSE06 single point with band energies, 2 runs (8 atoms, 75 k-points): 86 s (bands at 5 k-points) and 2.2 min (bands at 3 k-points) on 16 vCPUs (AMD EPYC).", "Our DFT code, HSE06 single point (8 atoms, 75 k-points): 80 s on 16 vCPUs (AMD EPYC).", "Our DFT code, r²SCAN single point with band energies (8 atoms, 100 k-points, bands at 4 k-points): 17 s on 4 vCPUs (Intel Xeon 6975P-C).", "Our DFT code, r²SCAN DFPT permittivity and Born charges with their ground state (8 atoms, 45 k-points): 6.6 min on 4 vCPUs (AMD EPYC 9R45).", "Our DFT code, r²SCAN DFPT Γ-point phonons with their ground state (8 atoms, 45 k-points): 35 min on 4 vCPUs (AMD EPYC 9R45).", "pydefect, finite-size charge corrections, 13 runs: 2 to 3 s each on 4 vCPUs, summing to 34 s.", "Its runs, timed or not, include those on the perfect crystal, and the semilocal search for the defect's structures."]}}